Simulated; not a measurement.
{"formula": "VCrPt6", "space_group": "P4/mmm", "property": "magnetic moments under pressure", "method": {"name": "r²SCAN, from cells of slightly less and more volume with the shape and atoms relaxed, at 0 K", "program": "dft", "known_error": "In our tests of r²SCAN on three strongly magnetic metals, the net moment's fall with pressure was within 12% of the measured one in two of them, but three times too small in YFe₂, and in 29 crystals whose d ln m/d ln V was 1 or more, another meta-GGA found no magnetic order in half, and typically differed by a factor of two in the rest."}, "notes": ["The values leave out spin–orbit coupling.", "The remaining notes are on the crystal's structure and ground state.", "r²SCAN can give a metal moments that are too large, or that the real one lacks, and can choose the wrong order."], "structure": {"cell": {"a": 3.891, "c": 7.813}, "sites": [["V", "1a", 0, 0, 0], ["Cr", "1b", 0, 0, 0.5], ["Pt", "1c", 0.5, 0.5, 0], ["Pt", "1d", 0.5, 0.5, 0.5], ["Pt", "4i", 0, 0.5, 0.246]], "relaxed_in": "r²SCAN", "starting_structure": "a calculated one from the Alexandria database"}, "values": {"log_moment_slope_with_log_volume": 1.21, "hydrostatic_bulk_modulus_GPa": 247}, "ground_state": {"method": "r²SCAN", "program": "dft", "energy_above_hull_meV_per_atom": 0, "magnetic_order": "ferromagnetic"}, "notes_on_the_results": {"notes": ["With 2% less and more volume (steps of 0.02 in ln V), and the shape and atoms relaxed, in the same magnetic order, the pressure changes by +5.21 and −4.66 GPa, which is a bulk modulus of 247 GPa. Each 1% of volume changes a by 0.33% and c by 0.33%.", "The integral of the spin density's size, which is 0.73 μB per atom, changes by −2.30% when squeezed and by +2.55% when stretched, so d ln m/d ln V is 1.21. The net moment changes by −0.002 and +0.009 μB per formula unit."]}, "run_times": {"this_property": ["r²SCAN relaxation in a fixed cell, 5 runs (8 atoms, 810 k-points, spin-polarised): from 14 s (1 step) to 32 s (3 steps) on 16 vCPUs (AMD EPYC), summing to 1.7 min."]}}